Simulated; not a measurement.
{"formula": "InS", "space_group": "P-6m2", "property": "Seebeck coefficient against doping and temperature", "of": {"carriers": "holes"}, "method": {"name": "Boltzmann equation at a constant relaxation time, on HSE06's bands with spin–orbit coupling, as our own script fitted them to its levels and r²SCAN's", "program": "The DFT code and BoltzTraP2 26.3.1", "known_error": "In our only tests with gaps over 1 eV in r²SCAN, on three oxides and TiCoSb, whose gaps reach 2.2 eV, it fell short of all 14 measured coefficients, typically by a third. Our checks add no k-points between the lines that a note describes, so a value can occasionally be off by several times what they show, above all where many bands cross near an edge, as in a supercell."}, "notes": ["Each mass is that of one parabolic band with as many holes and the same conductivity or Seebeck coefficient.", "The values without an axis are for grains of all orientations side by side.", "While one sign of carrier conducts, the coefficient depends on how the relaxation time changes with energy, and not on its length. The second set of values has scattering in proportion to the density of states, which in doped crystals missed measurements by more, nearly always falling short, and sometimes had the wrong sign.", "The highest power factor is sought among the dopings of 10¹⁷ to 10²¹ per cm³ that give the coefficient the carriers' own sign, and leave the Fermi level within 0.5 eV of the gap.", "Doping only moves the Fermi level in the static crystal's bands, which is crude at 10²¹ per cm³. Phonon drag and polarons are left out, and whether the crystal can be so doped or so heated isn't calculated.", "The remaining notes are on the crystal's structure and ground state.", "The gap in r²SCAN+rVV10 is typically 20 to 30% too narrow, by our tests."], "structure": {"cell": {"a": 3.869, "c": 16.24}, "sites": [["In", "2g", 0, 0, 0.0859], ["In", "2h", "1/3", "2/3", 0.4141], ["S", "2g", 0, 0, 0.3421], ["S", "2i", "2/3", "1/3", 0.1579]], "relaxed_in": "r²SCAN+rVV10", "starting_structure": "a guess, made by putting other elements into another crystal's structure, and relaxing or resizing it with learned potentials"}, "values": {"net_doping_per_cm3": [1e+18, 1e+19, 1e+20, 1e+21], "seebeck_coefficient_microvolt_per_K": {"300 K": [465, 270, 103, 29], "600 K": [555, 358, 173, 48], "900 K": [608, 410, 219, 68]}, "seebeck_coefficient_with_scattering_by_density_of_states_microvolt_per_K": {"300 K": [419, 226, 67, 15], "600 K": [506, 309, 128, 19], "900 K": [556, 359, 170, 27]}, "seebeck_coefficient_by_axis_microvolt_per_K": {"a": {"300 K": [482, 287, 120, 34], "600 K": [581, 384, 197, 66], "900 K": [639, 442, 250, 95]}, "c": {"300 K": [462, 268, 100, 27], "600 K": [550, 353, 167, 41], "900 K": [600, 402, 211, 57]}}, "conductivity_over_relaxation_time_1e18_per_ohm_m_s": {"300 K": [0.064, 0.64, 5.7, 38], "600 K": [0.056, 0.56, 5.2, 37], "900 K": [0.051, 0.5, 4.8, 36]}, "conductivity_over_relaxation_time_by_axis_1e18_per_ohm_m_s": {"a": {"300 K": [0.014, 0.14, 1.4, 16], "600 K": [0.015, 0.15, 1.5, 16], "900 K": [0.015, 0.15, 1.5, 16]}, "c": {"300 K": [0.17, 1.6, 14, 81], "600 K": [0.14, 1.4, 13, 80], "900 K": [0.12, 1.2, 11, 75]}}, "undoped_seebeck_coefficient_microvolt_per_K": {"900 K": -393}, "undoped_seebeck_coefficient_with_scattering_by_density_of_states_microvolt_per_K": {"900 K": -888}, "undoped_seebeck_coefficient_by_axis_microvolt_per_K": {"a": {"900 K": -792}, "c": {"900 K": 33}}, "undoped_conductivity_over_relaxation_time_1e18_per_ohm_m_s": {"900 K": 0.00015}, "undoped_conductivity_over_relaxation_time_by_axis_1e18_per_ohm_m_s": {"a": {"900 K": 0.00011}, "c": {"900 K": 0.00022}}, "undoped_carriers_of_each_sign_per_cm3": {"900 K": 840000000000000.0}, "fermi_level_below_the_valence_band_top_eV": {"300 K": [-0.08, -0.01, 0.08, 0.37], "600 K": [-0.21, -0.09, 0.05, 0.36], "900 K": [-0.37, -0.19, 0.01, 0.35]}, "conductivity_mass_in_electron_masses": {"300 K": [0.44, 0.44, 0.5, 0.75], "600 K": [0.5, 0.5, 0.54, 0.76], "900 K": [0.56, 0.56, 0.59, 0.79]}, "seebeck_mass_in_electron_masses": {"300 K": [0.8, 0.8, 0.8, 0.97], "600 K": [0.81, 0.81, 0.81, 0.81], "900 K": [0.81, 0.81, 0.81, 0.78]}, "highest_power_factor_over_relaxation_time_1e10_W_per_m_K2_s": {"300 K": 6.5, "600 K": 16, "900 K": 26}, "doping_at_that_power_factor_per_cm3": {"300 K": 5e+19, "600 K": 1e+20, "900 K": 2e+20}, "seebeck_coefficient_at_that_power_factor_microvolt_per_K": {"300 K": 146, "600 K": 148, "900 K": 156}, "gap_of_these_bands_eV": 1.66}, "ground_state": {"method": "r²SCAN+rVV10", "program": "dft", "energy_above_hull_meV_per_atom": 14, "magnetic_order": "none"}, "notes_on_the_results": {"notes": ["The bands are r²SCAN's, corrected by a fit to HSE06's own levels at 40 k-points. Near the edges the fit misses a point that is left out of it by about 1 meV, on average.", "The bands have a gap of 1.66 eV, against a gap of 1.24 eV in r²SCAN with spin–orbit coupling.", "The sums count the calculated bands' states within 1.2 eV of the band edges, with BoltzTraP2's limit on the Fermi function's argument (fd._FD_XMAX) set to 60. For the second set, our script finds the mean squared velocity at each energy in bins of 0.005 meV, on up to eight randomly shifted k-meshes.", "BoltzTraP2 interpolated the bands from 166 k-points that symmetry leaves distinct, and misses further points near the edges by about 1 meV. The crystal's lattice planes lie up to 16.2 Å apart, so each k-point near a band edge was put on a line of 12 across the zone, at right angles to those planes. As a check, the sums were repeated with lines of half as many, and with a Fourier series that is smoother from one line to the next, each time with other random shifts. That changes the given tables of Seebeck coefficients and conductivities by 4% or less, with a coefficient's size taken as at least 86 μV/K and at most 500.", "The undoped values hang on the gap, and the coefficient above all on the assumption that electrons and holes have the same relaxation time. At 900 K they hold only for a perfect crystal, since a real one's defects can outnumber so few carriers. At 300 and 600 K so few carriers cross the gap that they aren't given.", "The remaining notes are on the crystal's structure and ground state.", "The crystal lies 14 meV per atom above another structure of this formula, a measured one (COD 1540925) in space group Pnnm."]}, "run_times": {"this_property": ["r²SCAN single point, 2 runs (8 atoms): 7 s (72 k-points) and 17 s (300 k-points) on 4 vCPUs (AMD EPYC).", "r²SCAN single point with band energies, 2 runs (8 atoms, 72 k-points): 10 s (bands at 3 k-points) and 18 s (bands at 56 k-points) on 4 vCPUs (AMD EPYC).", "r²SCAN+SOC single point with band energies, 3 runs (8 atoms, 72 k-points): from 5 s (bands at 23 k-points) to 19 s (bands at 28 k-points) on 16 vCPUs, summing to 32 s.", "r²SCAN+SOC single point with band energies (8 atoms, 72 k-points, bands at 10 k-points): 34 s on 4 vCPUs (Intel Xeon).", "Gaussian-process model of a hybrid's correction to the bands, 3 runs: 1 s each on 4 vCPUs (Intel Xeon), summing to 3 s.", "HSE06+SOC single point with band energies, 2 runs (8 atoms, 50 k-points, light settings): 4.5 min (bands at 12 k-points) and 7.8 min (bands at 18 k-points) on 16 vCPUs (Intel Xeon).", "r²SCAN+SOC single point with band energies (8 atoms, 72 k-points, bands at 103 k-points): 39 s on 16 vCPUs (Intel Xeon).", "BoltzTraP2, band interpolation and Boltzmann transport, 3 runs (8 atoms, 10 bands): from 14 s to 15 s (both of those: 166 irreducible k-points) on 4 vCPUs (AMD EPYC), summing to 43 s.", "Together these used 3.7 vCPU-hours."]}}